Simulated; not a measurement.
{"material": "amorphous Y₀.₆Be₀.₄O₁.₃ on GaN", "family": "amorphous insulators on GaN and silicon carbide", "design": {"channel": "GaN", "host": "Y", "guest": "Be", "share": 0.4, "nitrogen": 0}, "what": "one periodic stack of amorphous Y₀.₆Be₀.₄O₁.₃ and GaN(0001), with two interfaces", "formula": "Be20Ga120Y30H18N120O74", "method": "Quenched from the melt with the learned potential PET-MAD, and partly relaxed in r²SCAN with the channel's inner planes held. The barriers use this stack's line-up, HSE06 edges for the channel, and dielectric-dependent PBE0 edges for the vibrating glass. The channel is two mirrored halves, whose backs are capped with hydrogen and face each other across a gap.", "check_against_measurements": {"summary": "Barriers for holes were compared with 18 photoemission values from three groups, mostly of simple oxides on GaN. A change of insulator within one group's values was 0.63 eV off, against 1.03 eV for predicting no change, but among the metal oxides alone it was hardly better than predicting no change. Barriers for electrons failed the same check (1.6 eV off, no better than no change), and oxynitrides, the interface's own dipole and the other properties are unchecked.", "properties": {"barrier for holes": {"bar": "missed, with an error in a change of 0.63 eV, where 0.5 was allowed and predicting no change gives 1.03", "least_change_taken_as_resolved": "0.65 eV"}}, "failed": {"barrier for electrons": "an error in a change of 1.63 eV, against a bar of 0.50 and 1.60 for predicting no change"}}, "known_limit": "Against 12 measured cases on GaN and SiC, ten of this method's conduction edges were within about 0.8 eV, as often high as low. MgO's was about 3 eV too low, and that of an oxide of Al and Ti 1.5 eV too high. So a change in the barrier for electrons between insulators was no better than predicting none.", "caveats": ["By our own rule, a cell is partly crystallised if its cations' strongest Bragg peak is over half a perfect crystal's. Glassy ones have 0.15 to 0.4 of it, and some lie between.", "The hybrid's gaps of these glasses can miss those of real films by about 2 eV either way. Silica's is 9.9 eV against a measured 8.9 (Afanas'ev and Stesmans, 2000), and MgO's barriers on GaN are 2.3 eV for holes and 0.1 for electrons, against a measured 1.2 and 2.8 (Supardan and colleagues, 2019)."], "quench_ps": 13.8, "partly_crystallised": false, "strongest_bragg_peak_of_the_cations": 0.143, "barriers_ev": {"electrons": 1.449, "holes": 1.744}, "r2scan_gap_at_one_k_point_ev": 2.312, "largest_force_left_ev_angstrom": 0.104, "structure_from_learned_potential": {"lattice_angstrom": [[9.567, 5.524, 0.0], [-9.567, 5.524, 0.0], [0.0, 0.0, 45.548]], "sites_fractional": [["Ga", 0.9942, 0.4986, 0.6136], ["Ga", 0.1622, 0.8301, 0.6164], ["Ga", 0.9956, 0.9911, 0.6158], ["Ga", 0.1659, 0.3346, 0.6156], ["Ga", 0.3252, 0.6646, 0.618], ["Ga", 0.3333, 0.1651, 0.6166], ["Ga", 0.4939, 0.5013, 0.6172], ["Ga", 0.6683, 0.8343, 0.6163], ["Ga", 0.5054, 0.0005, 0.6184], ["Ga", 0.6633, 0.3325, 0.6155], ["Ga", 0.8323, 0.6644, 0.6126], ["Ga", 0.8361, 0.1734, 0.6169], ["N", 0.1639, 0.6659, 0.6014], ["N", 0.3344, 0.997, 0.6037], ["N", 0.1641, 0.1644, 0.6032], ["N", 0.33, 0.5017, 0.602], ["N", 0.4967, 0.8297, 0.604], ["N", 0.4961, 0.3351, 0.6025], ["N", 0.663, 0.6652, 0.602], ["N", 0.8342, 0.0031, 0.6025], ["N", 0.6663, 0.1665, 0.602], ["N", 0.8282, 0.4961, 0.5999], ["N", 0.9992, 0.8309, 0.6001], ["N", 0.0015, 0.3351, 0.6014], ["Ga", 0.167, 0.6669, 0.559], ["Ga", 0.3338, 0.9994, 0.56], ["Ga", 0.1664, 0.1663, 0.5596], ["Ga", 0.3331, 0.5008, 0.5593], ["Ga", 0.4991, 0.8327, 0.5601], ["Ga", 0.4996, 0.334, 0.5594], ["Ga", 0.6655, 0.6663, 0.559], ["Ga", 0.8336, 0.0007, 0.5594], ["Ga", 0.6666, 0.1664, 0.5593], ["Ga", 0.8325, 0.4991, 0.558], ["Ga", 0.0006, 0.8334, 0.5581], ["Ga", 0.0001, 0.3331, 0.5587], ["N", 0.0, 0.5, 0.5449], ["N", 0.1667, 0.8333, 0.5449], ["N", 0.0, 0.0, 0.5449], ["N", 0.1667, 0.3333, 0.5449], ["N", 0.3333, 0.6667, 0.5449], ["N", 0.3333, 0.1667, 0.5449], ["N", 0.5, 0.5, 0.5449], ["N", 0.6667, 0.8333, 0.5449], ["N", 0.5, 0.0, 0.5449], ["N", 0.6667, 0.3333, 0.5449], ["N", 0.8333, 0.6667, 0.5449], ["N", 0.8333, 0.1667, 0.5449], ["Ga", 0.0, 0.5, 0.502], ["Ga", 0.1667, 0.8333, 0.502], ["Ga", 0.0, 0.0, 0.502], ["Ga", 0.1667, 0.3333, 0.502], ["Ga", 0.3333, 0.6667, 0.502], ["Ga", 0.3333, 0.1667, 0.502], ["Ga", 0.5, 0.5, 0.502], ["Ga", 0.6667, 0.8333, 0.502], ["Ga", 0.5, 0.0, 0.502], ["Ga", 0.6667, 0.3333, 0.502], ["Ga", 0.8333, 0.6667, 0.502], ["Ga", 0.8333, 0.1667, 0.502], ["N", 0.1667, 0.6667, 0.4879], ["N", 0.3333, 1.0, 0.4879], ["N", 0.1667, 0.1667, 0.4879], ["N", 0.3333, 0.5, 0.4879], ["N", 0.5, 0.8333, 0.4879], ["N", 0.5, 0.3333, 0.4879], ["N", 0.6667, 0.6667, 0.4879], ["N", 0.8333, 1.0, 0.4879], ["N", 0.6667, 0.1667, 0.4879], ["N", 0.8333, 0.5, 0.4879], ["N", 0.0, 0.8333, 0.4879], ["N", 1.0, 0.3333, 0.4879], ["Ga", 0.1667, 0.6667, 0.4449], ["Ga", 0.3333, 1.0, 0.4449], ["Ga", 0.1667, 0.1667, 0.4449], ["Ga", 0.3333, 0.5, 0.4449], ["Ga", 0.5, 0.8333, 0.4449], ["Ga", 0.5, 0.3333, 0.4449], ["Ga", 0.6667, 0.6667, 0.4449], ["Ga", 0.8333, 1.0, 0.4449], ["Ga", 0.6667, 0.1667, 0.4449], ["Ga", 0.8333, 0.5, 0.4449], ["Ga", 0.0, 0.8333, 0.4449], ["Ga", 1.0, 0.3333, 0.4449], ["N", 0.0, 0.5, 0.4309], ["N", 0.1667, 0.8333, 0.4309], ["N", 0.0, 0.0, 0.4309], ["N", 0.1667, 0.3333, 0.4309], ["N", 0.3333, 0.6667, 0.4309], ["N", 0.3333, 0.1667, 0.4309], ["N", 0.5, 0.5, 0.4309], ["N", 0.6667, 0.8333, 0.4309], ["N", 0.5, 0.0, 0.4309], ["N", 0.6667, 0.3333, 0.4309], ["N", 0.8333, 0.6667, 0.4309], ["N", 0.8333, 0.1667, 0.4309], ["Ga", 0.0, 0.5, 0.3879], ["Ga", 0.1667, 0.8333, 0.3879], ["Ga", 0.0, 0.0, 0.3879], ["Ga", 0.1667, 0.3333, 0.3879], ["Ga", 0.3333, 0.6667, 0.3879], ["Ga", 0.3333, 0.1667, 0.3879], ["Ga", 0.5, 0.5, 0.3879], ["Ga", 0.6667, 0.8333, 0.3879], ["Ga", 0.5, 0.0, 0.3879], ["Ga", 0.6667, 0.3333, 0.3879], ["Ga", 0.8333, 0.6667, 0.3879], ["Ga", 0.8333, 0.1667, 0.3879], ["N", 0.1667, 0.6667, 0.3739], ["N", 0.3333, 1.0, 0.3739], ["N", 0.1667, 0.1667, 0.3739], ["N", 0.3333, 0.5, 0.3739], ["N", 0.5, 0.8333, 0.3739], ["N", 0.5, 0.3333, 0.3739], ["N", 0.6667, 0.6667, 0.3739], ["N", 0.8333, 1.0, 0.3739], ["N", 0.6667, 0.1667, 0.3739], ["N", 0.8333, 0.5, 0.3739], ["N", 0.0, 0.8333, 0.3739], ["N", 1.0, 0.3333, 0.3739], ["H", 0.3333, 1.0, 0.3515], ["H", 0.1667, 0.1667, 0.3515], ["H", 0.3333, 0.5, 0.3515], ["H", 0.5, 0.8333, 0.3515], ["H", 0.6667, 0.6667, 0.3515], ["H", 0.6667, 0.1667, 0.3515], ["H", 0.8333, 0.5, 0.3515], ["H", 0.0, 0.8333, 0.3515], ["H", 1.0, 0.3333, 0.3515], ["Ga", 0.0053, 0.5041, 0.9991], ["Ga", 0.1728, 0.838, 0.9971], ["Ga", 0.9984, 0.001, 0.9974], ["Ga", 0.1637, 0.3321, 0.9992], ["Ga", 0.3384, 0.6679, 0.9972], ["Ga", 0.3367, 0.1695, 0.9976], ["Ga", 0.5084, 0.5019, 0.0013], ["Ga", 0.6684, 0.8296, 0.0026], ["Ga", 0.5055, 0.9994, 0.9983], ["Ga", 0.6721, 0.3302, 0.0005], ["Ga", 0.8378, 0.6662, 0.0013], ["Ga", 0.8366, 0.162, 0.0041], ["N", 0.1726, 0.6717, 0.0125], ["N", 0.3381, 0.0029, 0.0122], ["N", 0.167, 0.1661, 0.0121], ["N", 0.3352, 0.4989, 0.0124], ["N", 0.5005, 0.8323, 0.0139], ["N", 0.5035, 0.3313, 0.0138], ["N", 0.6716, 0.6652, 0.0157], ["N", 0.8367, 0.9948, 0.0163], ["N", 0.668, 0.1633, 0.0148], ["N", 0.838, 0.4989, 0.0144], ["N", 0.0063, 0.8378, 0.0124], ["N", 0.0025, 0.3361, 0.0146], ["Ga", 0.1679, 0.668, 0.0559], ["Ga", 0.3339, 0.0004, 0.0558], ["Ga", 0.1665, 0.1661, 0.0559], ["Ga", 0.3333, 0.5003, 0.0562], ["Ga", 0.4994, 0.8333, 0.0566], ["Ga", 0.5001, 0.3324, 0.0567], ["Ga", 0.6674, 0.6664, 0.0578], ["Ga", 0.8345, 0.9988, 0.058], ["Ga", 0.6659, 0.1658, 0.0573], ["Ga", 0.8342, 0.4995, 0.057], ["Ga", 0.0017, 0.835, 0.056], ["Ga", 0.001, 0.3347, 0.0572], ["N", 0.0, 0.5, 0.0711], ["N", 0.1667, 0.8333, 0.0711], ["N", 0.0, 0.0, 0.0711], ["N", 0.1667, 0.3333, 0.0711], ["N", 0.3333, 0.6667, 0.0711], ["N", 0.3333, 0.1667, 0.0711], ["N", 0.5, 0.5, 0.0711], ["N", 0.6667, 0.8333, 0.0711], ["N", 0.5, 0.0, 0.0711], ["N", 0.6667, 0.3333, 0.0711], ["N", 0.8333, 0.6667, 0.0711], ["N", 0.8333, 0.1667, 0.0711], ["Ga", 0.0, 0.5, 0.114], ["Ga", 0.1667, 0.8333, 0.114], ["Ga", 0.0, 0.0, 0.114], ["Ga", 0.1667, 0.3333, 0.114], ["Ga", 0.3333, 0.6667, 0.114], ["Ga", 0.3333, 0.1667, 0.114], ["Ga", 0.5, 0.5, 0.114], ["Ga", 0.6667, 0.8333, 0.114], ["Ga", 0.5, 0.0, 0.114], ["Ga", 0.6667, 0.3333, 0.114], ["Ga", 0.8333, 0.6667, 0.114], ["Ga", 0.8333, 0.1667, 0.114], ["N", 0.1667, 0.6667, 0.1281], ["N", 0.3333, 1.0, 0.1281], ["N", 0.1667, 0.1667, 0.1281], ["N", 0.3333, 0.5, 0.1281], ["N", 0.5, 0.8333, 0.1281], ["N", 0.5, 0.3333, 0.1281], ["N", 0.6667, 0.6667, 0.1281], ["N", 0.8333, 1.0, 0.1281], ["N", 0.6667, 0.1667, 0.1281], ["N", 0.8333, 0.5, 0.1281], ["N", 0.0, 0.8333, 0.1281], ["N", 1.0, 0.3333, 0.1281], ["Ga", 0.1667, 0.6667, 0.1711], ["Ga", 0.3333, 1.0, 0.1711], ["Ga", 0.1667, 0.1667, 0.1711], ["Ga", 0.3333, 0.5, 0.1711], ["Ga", 0.5, 0.8333, 0.1711], ["Ga", 0.5, 0.3333, 0.1711], ["Ga", 0.6667, 0.6667, 0.1711], ["Ga", 0.8333, 1.0, 0.1711], ["Ga", 0.6667, 0.1667, 0.1711], ["Ga", 0.8333, 0.5, 0.1711], ["Ga", 0.0, 0.8333, 0.1711], ["Ga", 1.0, 0.3333, 0.1711], ["N", 0.0, 0.5, 0.1851], ["N", 0.1667, 0.8333, 0.1851], ["N", 0.0, 0.0, 0.1851], ["N", 0.1667, 0.3333, 0.1851], ["N", 0.3333, 0.6667, 0.1851], ["N", 0.3333, 0.1667, 0.1851], ["N", 0.5, 0.5, 0.1851], ["N", 0.6667, 0.8333, 0.1851], ["N", 0.5, 0.0, 0.1851], ["N", 0.6667, 0.3333, 0.1851], ["N", 0.8333, 0.6667, 0.1851], ["N", 0.8333, 0.1667, 0.1851], ["Ga", 0.0, 0.5, 0.2281], ["Ga", 0.1667, 0.8333, 0.2281], ["Ga", 0.0, 0.0, 0.2281], ["Ga", 0.1667, 0.3333, 0.2281], ["Ga", 0.3333, 0.6667, 0.2281], ["Ga", 0.3333, 0.1667, 0.2281], ["Ga", 0.5, 0.5, 0.2281], ["Ga", 0.6667, 0.8333, 0.2281], ["Ga", 0.5, 0.0, 0.2281], ["Ga", 0.6667, 0.3333, 0.2281], ["Ga", 0.8333, 0.6667, 0.2281], ["Ga", 0.8333, 0.1667, 0.2281], ["N", 0.1667, 0.6667, 0.2421], ["N", 0.3333, 1.0, 0.2421], ["N", 0.1667, 0.1667, 0.2421], ["N", 0.3333, 0.5, 0.2421], ["N", 0.5, 0.8333, 0.2421], ["N", 0.5, 0.3333, 0.2421], ["N", 0.6667, 0.6667, 0.2421], ["N", 0.8333, 1.0, 0.2421], ["N", 0.6667, 0.1667, 0.2421], ["N", 0.8333, 0.5, 0.2421], ["N", 0.0, 0.8333, 0.2421], ["N", 1.0, 0.3333, 0.2421], ["H", 0.3333, 1.0, 0.2645], ["H", 0.1667, 0.1667, 0.2645], ["H", 0.3333, 0.5, 0.2645], ["H", 0.5, 0.8333, 0.2645], ["H", 0.6667, 0.6667, 0.2645], ["H", 0.6667, 0.1667, 0.2645], ["H", 0.8333, 0.5, 0.2645], ["H", 0.0, 0.8333, 0.2645], ["H", 1.0, 0.3333, 0.2645], ["Y", 0.3724, 0.038, 0.9295], ["Y", 0.0424, 0.6413, 0.858], ["O", 0.9447, 0.6127, 0.7452], ["O", 0.2229, 0.2518, 0.898], ["Be", 0.8411, 0.7846, 0.8767], ["Y", 0.8532, 0.8269, 0.8133], ["O", 0.6413, 0.4226, 0.8337], ["O", 0.9945, 0.7702, 0.7917], ["O", 0.9272, 0.7551, 0.8509], ["O", 0.1848, 0.3485, 0.6572], ["O", 0.5221, 0.8472, 0.8302], ["Y", 0.9943, 0.1328, 0.9127], ["O", 0.5692, 0.8078, 0.7148], ["Be", 0.9817, 0.3803, 0.8889], ["Be", 0.0643, 0.1368, 0.7976], ["O", 0.2194, 0.8539, 0.8417], ["O", 0.5442, 0.0189, 0.6587], ["O", 0.5185, 0.0097, 0.9572], ["Y", 0.7197, 0.1697, 0.9348], ["O", 0.2976, 0.4976, 0.7043], ["Y", 0.1235, 0.9731, 0.8599], ["O", 0.9676, 0.9904, 0.9553], ["O", 0.1253, 0.7891, 0.6562], ["O", 0.0379, 0.5063, 0.9589], ["O", 0.6677, 0.3006, 0.7873], ["Be", 0.8144, 0.4893, 0.6648], ["O", 0.9491, 0.3075, 0.9197], ["Y", 0.6863, 0.4883, 0.9363], ["Be", 0.5217, 0.9204, 0.7993], ["Be", 0.6995, 0.2596, 0.8729], ["Be", 0.392, 0.6909, 0.8257], ["O", 0.0086, 0.9544, 0.6553], ["Y", 0.2214, 0.8231, 0.7927], ["O", 0.5336, 0.5084, 0.9611], ["O", 0.2741, 0.6349, 0.6589], ["O", 0.8471, 0.1326, 0.9653], ["O", 0.7707, 0.6571, 0.9009], ["Be", 0.6722, 0.4525, 0.7175], ["Y", 0.3953, 0.3915, 0.7311], ["Be", 0.0342, 0.3731, 0.9482], ["O", 0.5576, 0.3016, 0.7226], ["O", 0.8511, 0.6532, 0.9614], ["O", 0.4541, 0.6019, 0.8378], ["Y", 0.8959, 0.285, 0.8315], ["Y", 0.9741, 0.8155, 0.9314], ["Be", 0.9382, 0.6361, 0.7109], ["O", 0.023, 0.4024, 0.7401], ["O", 0.0919, 0.7683, 0.899], ["O", 0.3975, 0.8583, 0.9023], ["O", 0.0188, 0.2785, 0.8671], ["Y", 0.032, 0.3757, 0.6874], ["O", 0.0912, 0.6179, 0.7015], ["O", 0.8627, 0.201, 0.6567], ["O", 0.252, 0.6443, 0.8144], ["Y", 0.1472, 0.1431, 0.6793], ["Y", 0.4866, 0.1333, 0.7607], ["O", 0.9581, 0.7872, 0.7023], ["O", 0.4282, 0.5681, 0.9007], ["Y", 0.3368, 0.7345, 0.7099], ["O", 0.3556, 0.678, 0.9564], ["O", 0.0355, 0.0371, 0.823], ["O", 0.7114, 0.7767, 0.856], ["O", 0.3327, 0.0922, 0.8809], ["Y", 0.2525, 0.434, 0.8698], ["Y", 0.5357, 0.7877, 0.9266], ["O", 0.6193, 0.5619, 0.7244], ["Be", 0.0626, 0.5716, 0.7364], ["Y", 0.1917, 0.6779, 0.9273], ["Y", 0.4721, 0.4255, 0.806], ["Be", 0.2381, 0.1298, 0.7557], ["O", 0.9735, 0.5029, 0.6544], ["O", 0.5037, 0.361, 0.9033], ["O", 0.3873, 0.5167, 0.7704], ["O", 0.1448, 0.3305, 0.9573], ["O", 0.8018, 0.5078, 0.6985], ["O", 0.5985, 0.1549, 0.8954], ["Y", 0.3476, 0.3787, 0.9364], ["Y", 0.4993, 0.1624, 0.6834], ["O", 0.374, 0.338, 0.8508], ["Y", 0.4468, 0.9899, 0.8605], ["O", 0.8373, 0.654, 0.6531], ["O", 0.9589, 0.9353, 0.8918], ["O", 0.3378, 0.1831, 0.9567], ["O", 0.2592, 0.1706, 0.7195], ["Be", 0.8047, 0.9779, 0.9524], ["O", 0.3386, 0.1631, 0.6572], ["O", 0.3786, 0.2581, 0.7721], ["O", 0.238, 0.9838, 0.7605], ["O", 0.8292, 0.8878, 0.7648], ["O", 0.4752, 0.5319, 0.6576], ["O", 0.025, 0.2578, 0.7963], ["O", 0.6823, 0.8343, 0.9628], ["O", 0.6713, 0.3495, 0.6557], ["Be", 0.365, 0.253, 0.8821], ["O", 0.183, 0.853, 0.9551], ["O", 0.8529, 0.3865, 0.8734], ["O", 0.6975, 0.8449, 0.6565], ["O", 0.2119, 0.671, 0.7532], ["O", 0.7205, 0.0849, 0.7302], ["O", 0.5555, 0.8829, 0.7699], ["Be", 0.1118, 0.6459, 0.6665], ["Y", 0.0094, 0.8711, 0.7483], ["Y", 0.6765, 0.6679, 0.6802], ["Be", 0.6426, 0.2942, 0.8209], ["Be", 0.5789, 0.7565, 0.8444], ["Y", 0.5881, 0.5296, 0.8708], ["O", 0.128, 0.5346, 0.8871], ["Be", 0.9936, 0.8077, 0.6676], ["Y", 0.6121, 0.7223, 0.7571], ["O", 0.9798, 0.1604, 0.7038], ["O", 0.0908, 0.1099, 0.765], ["Y", 0.8297, 0.5318, 0.7869], ["O", 0.9695, 0.4911, 0.8139], ["O", 0.441, 0.9979, 0.8017], ["O", 0.6619, 0.1896, 0.8409], ["Be", 0.3213, 0.5028, 0.6697], ["Be", 0.5774, 0.9472, 0.7362], ["O", 0.7564, 0.9932, 0.9185], ["Y", 0.1751, 0.4879, 0.7793], ["Y", 0.9255, 0.1637, 0.7488], ["O", 0.4533, 0.9734, 0.7223], ["O", 0.6902, 0.3231, 0.9601], ["Y", 0.7272, 0.0211, 0.6833], ["O", 0.6783, 0.6185, 0.7917]]}, "structure_after_r2scan": {"lattice_angstrom": [[9.567, 5.524, 0.0], [-9.567, 5.524, 0.0], [0.0, 0.0, 45.548]], "sites_fractional": [["Ga", 0.9923, 0.4978, 0.6139], ["Ga", 0.1602, 0.8293, 0.6165], ["Ga", 0.9931, 0.9897, 0.6158], ["Ga", 0.1643, 0.3342, 0.6159], ["Ga", 0.3235, 0.6639, 0.6183], ["Ga", 0.3311, 0.1648, 0.6166], ["Ga", 0.4923, 0.5009, 0.6175], ["Ga", 0.6664, 0.8343, 0.6164], ["Ga", 0.5037, 0.0, 0.6183], ["Ga", 0.6615, 0.3318, 0.6155], ["Ga", 0.8298, 0.6632, 0.613], ["Ga", 0.8345, 0.1729, 0.6168], ["N", 0.1623, 0.6651, 0.6017], ["N", 0.3324, 0.9966, 0.6038], ["N", 0.1618, 0.1636, 0.6034], ["N", 0.3286, 0.5014, 0.6023], ["N", 0.4949, 0.8293, 0.604], ["N", 0.4943, 0.3348, 0.6026], ["N", 0.6614, 0.665, 0.6022], ["N", 0.8324, 0.0025, 0.6025], ["N", 0.665, 0.1663, 0.602], ["N", 0.8268, 0.4958, 0.6001], ["N", 0.9971, 0.8295, 0.6002], ["N", 0.0003, 0.3351, 0.6015], ["Ga", 0.1668, 0.6668, 0.5591], ["Ga", 0.3336, 0.9993, 0.56], ["Ga", 0.166, 0.1663, 0.5596], ["Ga", 0.333, 0.5008, 0.5594], ["Ga", 0.4988, 0.8327, 0.5601], ["Ga", 0.4994, 0.3341, 0.5595], ["Ga", 0.6653, 0.6663, 0.5591], ["Ga", 0.8334, 0.0007, 0.5594], ["Ga", 0.6665, 0.1665, 0.5593], ["Ga", 0.8324, 0.4991, 0.558], ["Ga", 0.0003, 0.8332, 0.5582], ["Ga", 0.0001, 0.3333, 0.5588], ["N", 0.0, 0.5, 0.5449], ["N", 0.1667, 0.8333, 0.5449], ["N", 0.0, 0.0, 0.5449], ["N", 0.1667, 0.3333, 0.5449], ["N", 0.3333, 0.6667, 0.5449], ["N", 0.3333, 0.1667, 0.5449], ["N", 0.5, 0.5, 0.5449], ["N", 0.6667, 0.8333, 0.5449], ["N", 0.5, 0.0, 0.5449], ["N", 0.6667, 0.3333, 0.5449], ["N", 0.8333, 0.6667, 0.5449], ["N", 0.8333, 0.1667, 0.5449], ["Ga", 0.0, 0.5, 0.502], ["Ga", 0.1667, 0.8333, 0.502], ["Ga", 0.0, 0.0, 0.502], ["Ga", 0.1667, 0.3333, 0.502], ["Ga", 0.3333, 0.6667, 0.502], ["Ga", 0.3333, 0.1667, 0.502], ["Ga", 0.5, 0.5, 0.502], ["Ga", 0.6667, 0.8333, 0.502], ["Ga", 0.5, 0.0, 0.502], ["Ga", 0.6667, 0.3333, 0.502], ["Ga", 0.8333, 0.6667, 0.502], ["Ga", 0.8333, 0.1667, 0.502], ["N", 0.1667, 0.6667, 0.4879], ["N", 0.3333, 1.0, 0.4879], ["N", 0.1667, 0.1667, 0.4879], ["N", 0.3333, 0.5, 0.4879], ["N", 0.5, 0.8333, 0.4879], ["N", 0.5, 0.3333, 0.4879], ["N", 0.6667, 0.6667, 0.4879], ["N", 0.8333, 1.0, 0.4879], ["N", 0.6667, 0.1667, 0.4879], ["N", 0.8333, 0.5, 0.4879], ["N", 0.0, 0.8333, 0.4879], ["N", 1.0, 0.3333, 0.4879], ["Ga", 0.1667, 0.6667, 0.4449], ["Ga", 0.3333, 1.0, 0.4449], ["Ga", 0.1667, 0.1667, 0.4449], ["Ga", 0.3333, 0.5, 0.4449], ["Ga", 0.5, 0.8333, 0.4449], ["Ga", 0.5, 0.3333, 0.4449], ["Ga", 0.6667, 0.6667, 0.4449], ["Ga", 0.8333, 1.0, 0.4449], ["Ga", 0.6667, 0.1667, 0.4449], ["Ga", 0.8333, 0.5, 0.4449], ["Ga", 0.0, 0.8333, 0.4449], ["Ga", 1.0, 0.3333, 0.4449], ["N", 0.0, 0.5, 0.4309], ["N", 0.1667, 0.8333, 0.4309], ["N", 0.0, 0.0, 0.4309], ["N", 0.1667, 0.3333, 0.4309], ["N", 0.3333, 0.6667, 0.4309], ["N", 0.3333, 0.1667, 0.4309], ["N", 0.5, 0.5, 0.4309], ["N", 0.6667, 0.8333, 0.4309], ["N", 0.5, 0.0, 0.4309], ["N", 0.6667, 0.3333, 0.4309], ["N", 0.8333, 0.6667, 0.4309], ["N", 0.8333, 0.1667, 0.4309], ["Ga", 0.0, 0.5, 0.3879], ["Ga", 0.1667, 0.8333, 0.3879], ["Ga", 0.0, 0.0, 0.3879], ["Ga", 0.1667, 0.3333, 0.3879], ["Ga", 0.3333, 0.6667, 0.3879], ["Ga", 0.3333, 0.1667, 0.3879], ["Ga", 0.5, 0.5, 0.3879], ["Ga", 0.6667, 0.8333, 0.3879], ["Ga", 0.5, 0.0, 0.3879], ["Ga", 0.6667, 0.3333, 0.3879], ["Ga", 0.8333, 0.6667, 0.3879], ["Ga", 0.8333, 0.1667, 0.3879], ["N", 0.1667, 0.6667, 0.3739], ["N", 0.3333, 1.0, 0.3739], ["N", 0.1667, 0.1667, 0.3739], ["N", 0.3333, 0.5, 0.3739], ["N", 0.5, 0.8333, 0.3739], ["N", 0.5, 0.3333, 0.3739], ["N", 0.6667, 0.6667, 0.3739], ["N", 0.8333, 1.0, 0.3739], ["N", 0.6667, 0.1667, 0.3739], ["N", 0.8333, 0.5, 0.3739], ["N", 0.0, 0.8333, 0.3739], ["N", 1.0, 0.3333, 0.3739], ["H", 0.3333, 1.0, 0.3515], ["H", 0.1667, 0.1667, 0.3515], ["H", 0.3333, 0.5, 0.3515], ["H", 0.5, 0.8333, 0.3515], ["H", 0.6667, 0.6667, 0.3515], ["H", 0.6667, 0.1667, 0.3515], ["H", 0.8333, 0.5, 0.3515], ["H", 0.0, 0.8333, 0.3515], ["H", 1.0, 0.3333, 0.3515], ["Ga", 0.0059, 0.5057, 0.9994], ["Ga", 0.1729, 0.8396, 0.9972], ["Ga", 0.9985, 0.0024, 0.9976], ["Ga", 0.1639, 0.3336, 0.9994], ["Ga", 0.3388, 0.6701, 0.9974], ["Ga", 0.3372, 0.1712, 0.9979], ["Ga", 0.5083, 0.5033, 0.0013], ["Ga", 0.6687, 0.8316, 0.0027], ["Ga", 0.5057, 0.0014, 0.9984], ["Ga", 0.6724, 0.3321, 0.0005], ["Ga", 0.8377, 0.6671, 0.0013], ["Ga", 0.8366, 0.1638, 0.0042], ["N", 0.1733, 0.6736, 0.0127], ["N", 0.3385, 0.0045, 0.0123], ["N", 0.1672, 0.1676, 0.0123], ["N", 0.3356, 0.5007, 0.0124], ["N", 0.5011, 0.8344, 0.0139], ["N", 0.5043, 0.3333, 0.0139], ["N", 0.6719, 0.6669, 0.0156], ["N", 0.8372, 0.9967, 0.0163], ["N", 0.6682, 0.1651, 0.0148], ["N", 0.8384, 0.5002, 0.0145], ["N", 0.0063, 0.839, 0.0125], ["N", 0.0029, 0.3376, 0.0146], ["Ga", 0.168, 0.6683, 0.0559], ["Ga", 0.334, 0.0006, 0.0558], ["Ga", 0.1664, 0.1664, 0.056], ["Ga", 0.3333, 0.5005, 0.0562], ["Ga", 0.4994, 0.8336, 0.0566], ["Ga", 0.5003, 0.3327, 0.0567], ["Ga", 0.6675, 0.6666, 0.0577], ["Ga", 0.8344, 0.999, 0.058], ["Ga", 0.6658, 0.166, 0.0573], ["Ga", 0.8342, 0.4997, 0.057], ["Ga", 0.0016, 0.8351, 0.056], ["Ga", 0.0011, 0.3349, 0.0572], ["N", 0.0, 0.5, 0.0711], ["N", 0.1667, 0.8333, 0.0711], ["N", 0.0, 0.0, 0.0711], ["N", 0.1667, 0.3333, 0.0711], ["N", 0.3333, 0.6667, 0.0711], ["N", 0.3333, 0.1667, 0.0711], ["N", 0.5, 0.5, 0.0711], ["N", 0.6667, 0.8333, 0.0711], ["N", 0.5, 0.0, 0.0711], ["N", 0.6667, 0.3333, 0.0711], ["N", 0.8333, 0.6667, 0.0711], ["N", 0.8333, 0.1667, 0.0711], ["Ga", 0.0, 0.5, 0.114], ["Ga", 0.1667, 0.8333, 0.114], ["Ga", 0.0, 0.0, 0.114], ["Ga", 0.1667, 0.3333, 0.114], ["Ga", 0.3333, 0.6667, 0.114], ["Ga", 0.3333, 0.1667, 0.114], ["Ga", 0.5, 0.5, 0.114], ["Ga", 0.6667, 0.8333, 0.114], ["Ga", 0.5, 0.0, 0.114], ["Ga", 0.6667, 0.3333, 0.114], ["Ga", 0.8333, 0.6667, 0.114], ["Ga", 0.8333, 0.1667, 0.114], ["N", 0.1667, 0.6667, 0.1281], ["N", 0.3333, 1.0, 0.1281], ["N", 0.1667, 0.1667, 0.1281], ["N", 0.3333, 0.5, 0.1281], ["N", 0.5, 0.8333, 0.1281], ["N", 0.5, 0.3333, 0.1281], ["N", 0.6667, 0.6667, 0.1281], ["N", 0.8333, 1.0, 0.1281], ["N", 0.6667, 0.1667, 0.1281], ["N", 0.8333, 0.5, 0.1281], ["N", 0.0, 0.8333, 0.1281], ["N", 1.0, 0.3333, 0.1281], ["Ga", 0.1667, 0.6667, 0.1711], ["Ga", 0.3333, 1.0, 0.1711], ["Ga", 0.1667, 0.1667, 0.1711], ["Ga", 0.3333, 0.5, 0.1711], ["Ga", 0.5, 0.8333, 0.1711], ["Ga", 0.5, 0.3333, 0.1711], ["Ga", 0.6667, 0.6667, 0.1711], ["Ga", 0.8333, 1.0, 0.1711], ["Ga", 0.6667, 0.1667, 0.1711], ["Ga", 0.8333, 0.5, 0.1711], ["Ga", 0.0, 0.8333, 0.1711], ["Ga", 1.0, 0.3333, 0.1711], ["N", 0.0, 0.5, 0.1851], ["N", 0.1667, 0.8333, 0.1851], ["N", 0.0, 0.0, 0.1851], ["N", 0.1667, 0.3333, 0.1851], ["N", 0.3333, 0.6667, 0.1851], ["N", 0.3333, 0.1667, 0.1851], ["N", 0.5, 0.5, 0.1851], ["N", 0.6667, 0.8333, 0.1851], ["N", 0.5, 0.0, 0.1851], ["N", 0.6667, 0.3333, 0.1851], ["N", 0.8333, 0.6667, 0.1851], ["N", 0.8333, 0.1667, 0.1851], ["Ga", 0.0, 0.5, 0.2281], ["Ga", 0.1667, 0.8333, 0.2281], ["Ga", 0.0, 0.0, 0.2281], ["Ga", 0.1667, 0.3333, 0.2281], ["Ga", 0.3333, 0.6667, 0.2281], ["Ga", 0.3333, 0.1667, 0.2281], ["Ga", 0.5, 0.5, 0.2281], ["Ga", 0.6667, 0.8333, 0.2281], ["Ga", 0.5, 0.0, 0.2281], ["Ga", 0.6667, 0.3333, 0.2281], ["Ga", 0.8333, 0.6667, 0.2281], ["Ga", 0.8333, 0.1667, 0.2281], ["N", 0.1667, 0.6667, 0.2421], ["N", 0.3333, 1.0, 0.2421], ["N", 0.1667, 0.1667, 0.2421], ["N", 0.3333, 0.5, 0.2421], ["N", 0.5, 0.8333, 0.2421], ["N", 0.5, 0.3333, 0.2421], ["N", 0.6667, 0.6667, 0.2421], ["N", 0.8333, 1.0, 0.2421], ["N", 0.6667, 0.1667, 0.2421], ["N", 0.8333, 0.5, 0.2421], ["N", 0.0, 0.8333, 0.2421], ["N", 1.0, 0.3333, 0.2421], ["H", 0.3333, 1.0, 0.2645], ["H", 0.1667, 0.1667, 0.2645], ["H", 0.3333, 0.5, 0.2645], ["H", 0.5, 0.8333, 0.2645], ["H", 0.6667, 0.6667, 0.2645], ["H", 0.6667, 0.1667, 0.2645], ["H", 0.8333, 0.5, 0.2645], ["H", 0.0, 0.8333, 0.2645], ["H", 1.0, 0.3333, 0.2645], ["Y", 0.3703, 0.0404, 0.9295], ["Y", 0.0349, 0.6394, 0.8585], ["O", 0.9445, 0.6142, 0.7452], ["O", 0.2204, 0.2535, 0.898], ["Be", 0.8363, 0.7877, 0.877], ["Y", 0.8485, 0.826, 0.8135], ["O", 0.6401, 0.4249, 0.8362], ["O", 0.9898, 0.7682, 0.7921], ["O", 0.9217, 0.7558, 0.8514], ["O", 0.1807, 0.3483, 0.6576], ["O", 0.5155, 0.8449, 0.8299], ["Y", 0.9923, 0.1351, 0.9125], ["O", 0.5686, 0.8061, 0.7151], ["Be", 0.9792, 0.3817, 0.8893], ["Be", 0.0576, 0.1349, 0.7975], ["O", 0.2145, 0.8517, 0.8418], ["O", 0.5407, 0.019, 0.6587], ["O", 0.5171, 0.0126, 0.9572], ["Y", 0.7176, 0.1722, 0.9343], ["O", 0.2965, 0.4975, 0.7047], ["Y", 0.1186, 0.9718, 0.8599], ["O", 0.9658, 0.9928, 0.9556], ["O", 0.1195, 0.7871, 0.6563], ["O", 0.0386, 0.5088, 0.9592], ["O", 0.6441, 0.309, 0.7879], ["Be", 0.8098, 0.4891, 0.665], ["O", 0.9481, 0.3099, 0.9202], ["Y", 0.6839, 0.4893, 0.9361], ["Be", 0.5175, 0.9206, 0.7994], ["Be", 0.6945, 0.2608, 0.8724], ["Be", 0.3881, 0.6873, 0.8252], ["O", 0.0023, 0.9518, 0.6555], ["Y", 0.2161, 0.8189, 0.7929], ["O", 0.5315, 0.5086, 0.9611], ["O", 0.272, 0.6335, 0.6592], ["O", 0.8431, 0.1351, 0.9653], ["O", 0.7656, 0.6616, 0.9014], ["Be", 0.6669, 0.4502, 0.7173], ["Y", 0.3903, 0.3875, 0.7311], ["Be", 0.0334, 0.3747, 0.9486], ["O", 0.5508, 0.2991, 0.722], ["O", 0.8478, 0.6532, 0.9615], ["O", 0.4523, 0.6021, 0.8381], ["Y", 0.8921, 0.283, 0.8321], ["Y", 0.9699, 0.8167, 0.9316], ["Be", 0.9336, 0.6343, 0.7111], ["O", 0.0181, 0.4005, 0.7397], ["O", 0.0861, 0.7671, 0.8992], ["O", 0.3948, 0.8597, 0.9025], ["O", 0.0164, 0.2806, 0.8675], ["Y", 0.0261, 0.3741, 0.6874], ["O", 0.0885, 0.6174, 0.7016], ["O", 0.8592, 0.2006, 0.6567], ["O", 0.2457, 0.6365, 0.8147], ["Y", 0.1409, 0.1407, 0.6791], ["Y", 0.4753, 0.1296, 0.7603], ["O", 0.9503, 0.7838, 0.7023], ["O", 0.4226, 0.5675, 0.9011], ["Y", 0.3339, 0.732, 0.7096], ["O", 0.3551, 0.6821, 0.9567], ["O", 0.0298, 0.0369, 0.8232], ["O", 0.7081, 0.7819, 0.8565], ["O", 0.3274, 0.0916, 0.8811], ["Y", 0.2496, 0.4361, 0.8696], ["Y", 0.534, 0.7909, 0.9267], ["O", 0.6158, 0.5596, 0.7247], ["Be", 0.0604, 0.5705, 0.7363], ["Y", 0.1901, 0.6802, 0.9271], ["Y", 0.4726, 0.4184, 0.8059], ["Be", 0.2289, 0.1267, 0.7555], ["O", 0.9696, 0.5023, 0.6547], ["O", 0.4997, 0.3613, 0.9033], ["O", 0.3857, 0.5134, 0.7707], ["O", 0.1442, 0.3324, 0.9576], ["O", 0.799, 0.5026, 0.699], ["O", 0.594, 0.155, 0.895], ["Y", 0.3454, 0.3796, 0.9363], ["Y", 0.4961, 0.1636, 0.6826], ["O", 0.3698, 0.3374, 0.8506], ["Y", 0.4416, 0.989, 0.8607], ["O", 0.8309, 0.6515, 0.6536], ["O", 0.9563, 0.9372, 0.892], ["O", 0.3384, 0.1856, 0.9571], ["O", 0.2493, 0.1666, 0.7197], ["Be", 0.8035, 0.9815, 0.9525], ["O", 0.3331, 0.1626, 0.6572], ["O", 0.3667, 0.2527, 0.7718], ["O", 0.2307, 0.9805, 0.7607], ["O", 0.8237, 0.8832, 0.765], ["O", 0.472, 0.5299, 0.658], ["O", 0.0176, 0.2555, 0.7963], ["O", 0.6806, 0.838, 0.9629], ["O", 0.6675, 0.3487, 0.6557], ["Be", 0.3605, 0.2536, 0.8818], ["O", 0.1812, 0.8552, 0.9553], ["O", 0.8484, 0.3857, 0.8743], ["O", 0.691, 0.845, 0.6566], ["O", 0.209, 0.6672, 0.7532], ["O", 0.7147, 0.0851, 0.7301], ["O", 0.555, 0.8839, 0.7702], ["Be", 0.1067, 0.645, 0.6667], ["Y", 0.004, 0.8685, 0.7484], ["Y", 0.6713, 0.6707, 0.6808], ["Be", 0.639, 0.2994, 0.8217], ["Be", 0.5749, 0.7572, 0.8443], ["Y", 0.5833, 0.5326, 0.8713], ["O", 0.124, 0.5351, 0.8874], ["Be", 0.9866, 0.8047, 0.6675], ["Y", 0.6063, 0.7185, 0.7576], ["O", 0.9732, 0.158, 0.7038], ["O", 0.0817, 0.1053, 0.7651], ["Y", 0.8264, 0.5332, 0.7865], ["O", 0.96, 0.4869, 0.8141], ["O", 0.4355, 0.9965, 0.8014], ["O", 0.6594, 0.1917, 0.8402], ["Be", 0.3178, 0.5022, 0.6698], ["Be", 0.5736, 0.9449, 0.7363], ["O", 0.7555, 0.9962, 0.9187], ["Y", 0.1727, 0.4839, 0.7789], ["Y", 0.919, 0.1612, 0.7486], ["O", 0.4471, 0.9666, 0.7229], ["O", 0.6896, 0.3256, 0.9601], ["Y", 0.7235, 0.0216, 0.6834], ["O", 0.6753, 0.6174, 0.7924]]}, "definitions": "The barrier for holes is the channel's valence edge less the insulator's, and that for electrons is the insulator's conduction edge less the channel's. By our own rule, the glass's valence edge passes over one filled level for every 20 anions, which in oxides usually puts it 0.2 to 0.7 eV under the highest, and with nitrogen can put it further. Its conduction edge passes over up to as many empty levels that are spread over fewer than ten atoms.", "run_times": ["r²SCAN and HSE06 on the channel's crystal (4 atoms): 11 s on 16 vCPUs (Intel Xeon).", "melt, quench and vibrations of the glass with PET-MAD, 6 runs (115 atoms): 3,031 to 3,134 s each on 4 vCPUs (AMD EPYC).", "r²SCAN relaxation of the glass in the DFT code, 6 runs (115 atoms): 94 to 575 s each on 16 vCPUs (AMD EPYC, Intel Xeon).", "levels of the glass in the DFT code, once with HSE06 and twice with dielectric-dependent PBE0, 6 runs (115 atoms): 187 to 398 s each on 16 vCPUs (AMD EPYC, Intel Xeon).", "melt and quench of the insulator on the channel with PET-MAD, 10 runs (292 atoms): 877 to 1,833 s each on 16 vCPUs (AMD EPYC, Intel Xeon).", "r²SCAN relaxation of the stack in the DFT code, 10 runs (382 atoms): 341 to 875 s each on 16 vCPUs (AMD EPYC, Intel Xeon)."]}